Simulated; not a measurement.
{"title": "C₂H₅* → H* + C₂H₄(g), at two neighbouring top atoms (Al–C₂H₅ and Al–H) on otherwise H-covered AlN(0001)", "sort": "β-hydride elimination", "process": "epitaxy on AlN from the vapour, or its doping, pretreatment or contamination", "equation": "C₂H₅* → H* + C₂H₄(g)", "surface": "H-covered AlN(0001): the face that ends in Al. Three top atoms in four bear H, except at the reacting site. The site is two neighbouring top atoms (Al and Al), of which the first bears C₂H₅ and the second H. In the equation, * marks a group on the surface.", "series": [{"series": "β-hydride elimination, as the crystal changes (reaction: C₂H₅* → H* + C₂H₄(g); face: (0001); cover of the other sites: H; site: two neighbouring top atoms; other atom's group: H)", "what_changes": "the crystal", "here": "AlN, at two neighbouring top atoms (Al–C₂H₅ and Al–H), with one top atom in four uncovered"}], "method": {"slab": "The slab has 8 atomic layers, and was built at the bulk's r²SCAN+rVV10 lattice constants. Its lowest two layers are held, as is the underside's ending of H on three dangling bonds in four and BF₃ on the fourth. The top's reconstruction and cover were chosen, and weren't tested against others. For this record DFT relaxed all but the 45 held atoms of the slab's 132 (Al₄₈B₃C₂H₂₂N₄₈F₉), in a periodic cell of 10.75 by 10.75 Å at 120° (1.00 nm²) that is 27.5 Å high.", "dft": "Plane-wave PAW DFT in our DFT code, with a cutoff of 570 eV (around which the plane waves fade out), a 2×2 mesh of k-points shifted from Γ by 0.5 and 0.5 of a step, Gaussian smearing of 0.02 eV and a dipole correction. Each gas is one molecule in a box, at the same cutoff. Structures were converged on r²SCAN+rVV10's own forces, to 0.03 eV/Å unless a doubt says otherwise, by our optimiser, in which a learned potential only chooses the next point. Each energy is then a single point with a search for lower electronic states, magnetic ones included. The values in HSE06-D3(BJ), rev-vdW-DF2, RPBE and ωB97M-V are such single points on r²SCAN+rVV10's structures, and not those methods' own minima or saddles. RPBE has no dispersion term, so can put a state that dispersion binds, as it does a large adsorbed molecule, far too high.", "search": "Paths were searched with the potential PET-MAD (PET-MAD-S 1.6, learned from r²SCAN without spin), with D3(BJ) added. From 3 choices of reacting atoms it relaxed 80 poses with the bonds half made, tried to climb from 8 of them to saddles, and drove the bonds from 10 other starts, and found 6 paths, repeats included. The choices were of these sorts: the group's β H atom goes to the Al atom that bore the alkyl; the group's β H atom goes to a surface Al atom that is two bonds from its site. One of the lowest paths was then tried in DFT. Each saddle has a negative curvature in DFT, and was followed down on both sides. A lower path, or another reaction altogether, may exist.", "zero_point_terms": "They are harmonic, from the vibrations of 14 atoms at and around the reacting bonds, with all the others held. Each is for r²SCAN+rVV10's own states, and needn't suit a method whose value is between others.", "warnings": "The optimiser's points go through the program's interface for dynamics, which can warn of a trajectory's energy whenever the search jumps to an unrelated structure. A real change of electronic state at a given structure shows against its single point, and is then listed as a doubt."}, "known_errors": ["Too few measurements were found to check this sort of step. Against 2 barriers to ethylene's leaving from ethyl groups on Si(001), with and without Ge, with zero-point terms added and the lowest of our mechanisms for each, r²SCAN+rVV10 was off by 0.06 eV on average (3% of their mean size), and too high in 1. On the same structures the error was 0.17 eV (9%) in HSE06-D3(BJ), 0.16 eV (8%) in rev-vdW-DF2, 0.59 eV (31%) in RPBE. Both references rest on desorption peaks with an assumed prefactor, and are uncertain by about 15%.", "In 94 random steps of this kind, a second search with two to four times the tries found a path more than 0.1 eV lower, or one with no barrier, in 6, where barriers averaged 1.0 eV. Six slower ones hadn't ended, and neither search can find a mechanism that wasn't among its routes.", "On our structures, mostly of non-metals, VASP's single points repeated 133 of r²SCAN+rVV10's barriers to 0.008 eV on average (1% of their mean size), and 159 reaction energies to 0.012 eV (1%). A finer k-mesh moved such values by under 0.01 eV on average (under 1%), and by 0.17 eV at most.", "Energies are electronic ones, extrapolated to no smearing, with no zero-point, thermal or entropy terms and no spin–orbit coupling. They hold for this slab and coverage, and the slab's size wasn't varied for this case."], "reacting_bonds": {"site_and_mechanism": "the group's β H atom goes to a surface Al atom that is two bonds from its site", "bonds_to_form": ["H129–Al1"], "bonds_to_break": ["C127–H129"], "bonds_free_to_break_or_stay": ["Al6–C127", "Al6–C126"]}, "outcome": "One saddle was found on the path. The path's largest rise is from the surface before the step to the products apart.", "values": [{"quantity": "barrier", "definition": "The energy of the saddle less that of the surface before the step.", "eV": {"r²SCAN+rVV10": 1.02, "HSE06-D3(BJ)": 1.04, "rev-vdW-DF2": 0.92, "RPBE": 0.92, "ωB97M-V": 0.95}, "agreement": "The slab's 4 methods with dispersion span 0.12 eV, or 12% of r²SCAN+rVV10's value.", "zero_point_term_to_add_eV": {"r²SCAN+rVV10": -0.1}}, {"quantity": "reverse barrier", "definition": "The energy of the saddle less that of the path's end.", "eV": {"r²SCAN+rVV10": 0.02, "HSE06-D3(BJ)": 0.01, "rev-vdW-DF2": 0.02, "RPBE": 0.01, "ωB97M-V": 0.02}, "agreement": "The slab's 4 methods with dispersion span 0.01 eV.", "zero_point_term_to_add_eV": {"r²SCAN+rVV10": 0.0}}, {"quantity": "largest rise", "definition": "Each method's own largest rise from one state to a later one, between the reactants and the products, among the states that it calculated. In r²SCAN+rVV10 it's from the surface before the step to the products apart.", "eV": {"r²SCAN+rVV10": 2.12, "HSE06-D3(BJ)": 2.24, "rev-vdW-DF2": 1.87, "RPBE": 1.22, "ωB97M-V": 2.09}, "agreement": "The slab's 4 methods with dispersion span 0.37 eV, or 17% of r²SCAN+rVV10's value.", "zero_point_term_to_add_eV": {"r²SCAN+rVV10": -0.17}}, {"quantity": "reaction energy", "definition": "The energy of the products apart less that of the surface before the step. It's negative where the step releases energy. The surface after was relaxed from this path's end, and may not be in its lowest form.", "eV": {"r²SCAN+rVV10": 2.12, "HSE06-D3(BJ)": 2.24, "rev-vdW-DF2": 1.87, "RPBE": 1.22, "ωB97M-V": 2.09}, "agreement": "The slab's 4 methods with dispersion agree on the sign, and span 0.37 eV, or 17% of r²SCAN+rVV10's value. RPBE, without dispersion, has the same sign as r²SCAN+rVV10.", "zero_point_term_to_add_eV": {"r²SCAN+rVV10": -0.17}}, {"quantity": "reaction energy to the lowest product found", "definition": "The same equation's energy, to the lowest product of a separate search over sites and conformers, which a learned potential proposed and DFT relaxed. No path to that product was calculated. This case's series take this value. Its route or site, before it relaxed: the group's β H atom goes to the Al atom that bore the alkyl. In it Al6 is bonded to H129, N17, N16 and N20; H129 is bonded to Al6.", "eV": {"r²SCAN+rVV10": 1.97, "HSE06-D3(BJ)": 2.08, "rev-vdW-DF2": 1.72, "RPBE": 1.07, "ωB97M-V": 1.93}, "agreement": "The slab's 4 methods with dispersion agree on the sign, and span 0.36 eV, or 18% of r²SCAN+rVV10's value. RPBE, without dispersion, has the same sign as r²SCAN+rVV10."}, {"quantity": "reaction energy before anything leaves", "definition": "The energy of the path's end less that of the surface before the step.", "eV": {"r²SCAN+rVV10": 1.0, "HSE06-D3(BJ)": 1.03, "rev-vdW-DF2": 0.9, "RPBE": 0.91, "ωB97M-V": 0.92}, "agreement": "The slab's 4 methods with dispersion agree on the sign, and span 0.13 eV, or 13% of r²SCAN+rVV10's value. RPBE, without dispersion, has the same sign as r²SCAN+rVV10.", "zero_point_term_to_add_eV": {"r²SCAN+rVV10": -0.1}}, {"quantity": "desorption energy of what leaves", "definition": "The energy of the products apart less that of the path's end. It includes the surface's relaxation afterwards, and no barrier to it was searched for.", "eV": {"r²SCAN+rVV10": 1.13, "HSE06-D3(BJ)": 1.21, "rev-vdW-DF2": 0.97, "RPBE": 0.31, "ωB97M-V": 1.16}, "agreement": "The slab's 4 methods with dispersion agree on the sign, and span 0.24 eV, or 21% of r²SCAN+rVV10's value. RPBE, without dispersion, has the same sign as r²SCAN+rVV10.", "zero_point_term_to_add_eV": {"r²SCAN+rVV10": -0.07}}], "rate_constants": {"about": "log₁₀ of rates in s⁻¹ over one saddle at one site, by harmonic transition-state theory. Each takes its method's energies, and r²SCAN+rVV10's quantum vibrations of the atoms that the zero-point terms cover, with those under 50 cm⁻¹ raised to that. The spread is that of the methods with dispersion. It isn't the whole error, since tunnelling, other paths, anharmonic motion and the other atoms' entropy are left out. None is given where a barrier is too low for the theory, or from a molecule that the method binds by under 3kT. They haven't been checked against measurements, and aren't rates of growth or etching.", "tables": [{"of": "From the surface before the step over the saddle. The products lie above this saddle, so the whole step can be far slower.", "rates": [{"celsius": 1100, "log10_per_second": {"r²SCAN+rVV10": 10.1, "HSE06-D3(BJ)": 10.1, "rev-vdW-DF2": 10.5, "RPBE": 10.5, "ωB97M-V": 10.4}, "spread_in_decades": 0.4}, {"celsius": 1350, "log10_per_second": {"r²SCAN+rVV10": 10.7, "HSE06-D3(BJ)": 10.6, "rev-vdW-DF2": 11.0, "RPBE": 11.0, "ωB97M-V": 10.9}, "spread_in_decades": 0.4}, {"celsius": 1600, "log10_per_second": {"r²SCAN+rVV10": 11.1, "HSE06-D3(BJ)": 11.0, "rev-vdW-DF2": 11.4, "RPBE": 11.4, "ωB97M-V": 11.3}, "spread_in_decades": 0.4}]}]}, "notes": ["Where two minima follow each other on the path, the saddle between them wasn't located. They can differ in conformation or in bonding."], "states": {"about": "All of these are r²SCAN+rVV10's, unless a key names another method. An atom's number is its place in the cell, and a bonded neighbour is any atom within about 1.3 times the sum of the covalent radii, which at a saddle can be a mere contact. Energies count from the surface before the step, with any arriving gas far away. An imaginary wavenumber is from DFT's curvature along a direction that the optimiser's model gave, so its size is a lower limit. Stiff vibrations are the harmonic ones above 1300 cm⁻¹, of the atoms around the reacting bonds alone. A slab's gap and edges are those of the whole thin slab at its k-points, surface states and underside included, so they aren't the material's own. Those points omit Γ, so they can overstate even the slab's gap, and serve only to compare states. Where a molecule has no bound empty level, its LUMO is a state of its box. The dipole is the whole cell's, and is positive where its positive end is on top.", "in_order": [{"state": "the surface before the step", "is": "a minimum", "energy_eV": 0.0, "lengths_Å": {"H129–Al1": 2.14, "C127–H129": 1.11, "Al6–C127": 2.95, "Al6–C126": 1.99}, "bonded_neighbours_Å": {"Al1": "N16 1.85, N23 1.86, N13 1.86, C127 2.44", "Al6": "N17 1.91, N16 1.92, N20 1.94, C126 1.99", "C126": "H132 1.09, H131 1.09, C127 1.54, Al6 1.99", "C127": "H128 1.09, H129 1.11, H130 1.11, C126 1.54, Al1 2.44", "H129": "C127 1.11"}, "bader_charges_e": {"Al1": 2.48, "Al6": 2.45, "C126": -0.67, "C127": -0.13, "H129": -0.05}, "gap_eV": {"r²SCAN+rVV10": 3.98, "HSE06-D3(BJ)": 4.8}, "band_edges_from_the_vacuum_eV": {"r²SCAN+rVV10": {"highest_filled": -7.32, "lowest_empty": -3.34}, "HSE06-D3(BJ)": {"highest_filled": -7.86, "lowest_empty": -3.07}}, "dipole_e_Å": 0.06}, {"state": "the path's start", "is": "a minimum", "energy_eV": 0.0, "lengths_Å": {"H129–Al1": 2.15, "C127–H129": 1.11, "Al6–C127": 2.95, "Al6–C126": 1.99}}, {"state": "intermediate 1", "is": "a minimum", "energy_eV": 0.0, "lengths_Å": {"H129–Al1": 2.14, "C127–H129": 1.11, "Al6–C127": 2.95, "Al6–C126": 1.99}}, {"state": "the saddle", "is": "a saddle", "energy_eV": 1.02, "lengths_Å": {"H129–Al1": 1.58, "C127–H129": 2.7, "Al6–C127": 2.61, "Al6–C126": 2.42}, "angles_deg": {"C127–H129–Al1": 108}, "imaginary_wavenumber_per_cm": 81, "stiff_vibrations_per_cm": [1377, 1453, 1614, 1942, 3038, 3115, 3151, 3218], "bonded_neighbours_Å": {"Al1": "H129 1.58, N23 1.91, N13 1.91, N16 1.94", "Al6": "N16 1.86, N17 1.86, N20 1.88, C126 2.42", "C126": "H131 1.09, H132 1.09, C127 1.34, Al6 2.42", "C127": "H130 1.08, H128 1.08, C126 1.34", "H129": "Al1 1.58"}, "bader_charges_e": {"Al1": 2.44, "Al6": 2.46, "C126": -0.31, "C127": -0.11, "H129": -0.74}, "gap_eV": {"r²SCAN+rVV10": 3.77, "HSE06-D3(BJ)": 4.69}, "dipole_e_Å": 0.11, "other_bonds_since_the_reactants": "Al1–C127 parted"}, {"state": "the path's end", "is": "a minimum", "energy_eV": 1.0, "lengths_Å": {"H129–Al1": 1.58, "C127–H129": 2.92, "Al6–C127": 2.36, "Al6–C126": 2.68}, "stiff_vibrations_per_cm": [1363, 1444, 1613, 1931, 3054, 3077, 3155, 3186], "bonded_neighbours_Å": {"Al1": "H129 1.58, N23 1.91, N13 1.92, N16 1.94", "Al6": "N16 1.86, N17 1.86, N20 1.88, C127 2.36", "C126": "H131 1.09, H132 1.09, C127 1.34", "C127": "H130 1.09, H128 1.09, C126 1.34, Al6 2.36", "H129": "Al1 1.58"}, "bader_charges_e": {"Al1": 2.44, "Al6": 2.47, "C126": -0.12, "C127": -0.31, "H129": -0.75}, "gap_eV": {"r²SCAN+rVV10": 3.32, "HSE06-D3(BJ)": 4.24}, "dipole_e_Å": 0.1, "other_bonds_since_the_reactants": "Al1–C127 parted"}, {"state": "the surface after the step", "is": "a minimum", "lengths_Å": {"H129–Al1": 1.58}, "stiff_vibrations_per_cm": [1944], "bonded_neighbours_Å": {"Al1": "H129 1.58, N23 1.91, N13 1.92, N16 1.95", "Al6": "N16 1.81, N17 1.82, N20 1.84", "H129": "Al1 1.58"}, "bader_charges_e": {"Al1": 2.43, "Al6": 2.47, "H129": -0.74}, "gap_eV": {"r²SCAN+rVV10": 3.92, "HSE06-D3(BJ)": 4.72}, "band_edges_from_the_vacuum_eV": {"r²SCAN+rVV10": {"highest_filled": -8.03, "lowest_empty": -4.1}, "HSE06-D3(BJ)": {"highest_filled": -8.53, "lowest_empty": -3.81}}, "dipole_e_Å": -0.34}, {"state": "the leaving gas", "is": "a molecule of C₂H₄", "stiff_vibrations_per_cm": [1385, 1472, 1684, 3119, 3140, 3195, 3225], "bonded_neighbours_Å": {"C126": "H132 1.08, H131 1.08, C127 1.32", "C127": "H128 1.08, H130 1.08, C126 1.32"}, "bader_charges_e": {"C126": -0.03, "C127": -0.03}, "homo_lumo_gap_eV": {"r²SCAN+rVV10": 6.24, "HSE06-D3(BJ)": 7.1}}]}, "structures": {"about": "Positions in Å of the reacting groups and the atoms that hold them, with the vacuum along +z. The slab is periodic in its plane, so two bonded atoms may be printed a cell apart. The minima and saddles are r²SCAN+rVV10's.", "the path's start": "Al1 3.59 0.04 15.96; Al6 3.57 3.03 16.18; N13 1.79 0.01 15.48; N16 4.51 1.54 15.42; N17 1.79 3.10 15.47; N20 4.46 4.62 15.52; N23 4.47 -1.54 15.50; C126 3.56 2.45 18.09; C127 3.57 0.92 18.25; H128 3.57 0.57 19.28; H129 2.65 0.44 17.86; H130 4.52 0.46 17.88; H131 4.44 2.84 18.62; H132 2.69 2.84 18.62", "the saddle": "Al1 3.58 -0.03 16.15; Al6 3.58 3.09 16.05; N13 1.78 0.00 15.48; N16 4.48 1.56 15.51; N17 1.80 3.11 15.50; N20 4.49 4.65 15.49; N23 4.49 -1.56 15.47; C126 3.58 3.85 18.34; C127 3.56 2.52 18.59; H128 2.63 1.98 18.68; H129 3.59 -0.04 17.73; H130 4.48 1.97 18.74; H131 4.52 4.39 18.35; H132 2.63 4.39 18.29", "the path's end": "Al1 3.58 -0.02 16.16; Al6 3.58 3.11 16.03; N13 1.79 -0.01 15.48; N16 4.48 1.57 15.51; N17 1.80 3.10 15.49; N20 4.49 4.65 15.48; N23 4.49 -1.55 15.48; C126 3.57 4.20 18.47; C127 3.57 2.86 18.38; H128 2.63 2.31 18.40; H129 3.59 0.01 17.75; H130 4.49 2.30 18.44; H131 4.51 4.75 18.54; H132 2.63 4.75 18.51"}, "run_times": ["relaxations with the learned potential PET-MAD and D3(BJ) (132 atoms): 53 s on 8 vCPUs (AMD EPYC).", "search for the step's paths with the learned potential PET-MAD and D3(BJ) (132 atoms): 1,571 s on 16 vCPUs (AMD EPYC).", "r²SCAN+rVV10 relaxation in our DFT code, with the learned potential PET-MAD choosing the steps, 4 runs (126 to 132 atoms): 56 to 230 s each on 16 vCPUs (AMD EPYC, AMD EPYC 9755, Intel Xeon).", "r²SCAN+rVV10 single point in our DFT code, with a search for lower electronic states, 8 runs (126 to 132 atoms): 98 to 338 s each on 16 vCPUs (AMD EPYC, Intel Xeon).", "r²SCAN+rVV10 search for saddles and their ends in our DFT code, with the learned potential PET-MAD choosing the steps (132 atoms): 3,200 s on 16 vCPUs (Intel Xeon).", "search for the lowest product with the learned potential PET-MAD and D3(BJ) (132 atoms): 242 s on 16 vCPUs (Intel Xeon).", "r²SCAN+rVV10 relaxation of a molecule in our DFT code, with the learned potential PET-MAD choosing the steps (6 atoms): 23 s on 8 vCPUs (Intel Xeon).", "r²SCAN+rVV10 single point of a molecule in our DFT code, with a search for lower electronic states (6 atoms): 40 s on 8 vCPUs (Intel Xeon).", "rev-vdW-DF2 single point in our DFT code, with a search for lower electronic states, 2 runs (126 to 132 atoms): 73 s each on 16 vCPUs (AMD EPYC).", "RPBE single point in our DFT code, with a search for lower electronic states, 2 runs (126 to 132 atoms): 56 to 62 s each on 16 vCPUs (AMD EPYC).", "HSE06-D3(BJ) single point in our DFT code, with a search for lower electronic states (126 atoms): 25 s on one H100.", "ωB97M-V single point in our DFT code, with a search for lower electronic states (126 atoms): 49 s on one H100.", "rev-vdW-DF2 single point of a molecule in our DFT code, with a search for lower electronic states (6 atoms): 18 s on 8 vCPUs (Intel Xeon).", "RPBE single point of a molecule in our DFT code, with a search for lower electronic states (6 atoms): 14 s on 8 vCPUs (Intel Xeon).", "HSE06-D3(BJ) single point of a molecule in our DFT code, with a search for lower electronic states (6 atoms): 17 s on 8 vCPUs (Intel Xeon).", "ωB97M-V single point of a molecule in our DFT code, with a search for lower electronic states (6 atoms): 179 s on 8 vCPUs (Intel Xeon).", "HSE06-D3(BJ) single point in our DFT code, with a search for lower electronic states (132 atoms): 580 s on 16 vCPUs (AMD EPYC).", "ωB97M-V single point in our DFT code, with a search for lower electronic states (132 atoms): 1,713 s on 16 vCPUs (AMD EPYC).", "rev-vdW-DF2 single points on 3 structures in our DFT code, with a search for lower electronic states (132 atoms): 314 s on 16 vCPUs (AMD EPYC).", "RPBE single points on 3 structures in our DFT code, with a search for lower electronic states (132 atoms): 227 s on 16 vCPUs (Intel Xeon).", "HSE06-D3(BJ) single points on 3 structures in our DFT code, with a search for lower electronic states (132 atoms): 62 s on one H100.", "ωB97M-V single points on 3 structures in our DFT code, with a search for lower electronic states (132 atoms): 143 s on one H100.", "r²SCAN+rVV10 force constants by finite differences in our DFT code, 4 runs (126 to 132 atoms): 467 to 1,176 s each on 16 vCPUs (AMD EPYC).", "r²SCAN+rVV10 force constants by finite differences in our DFT code (6 atoms): 103 s on 8 vCPUs (Intel Xeon)."]}